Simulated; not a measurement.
{"formula": "SrH2", "space_group": "P6_3/mmc", "property": "orbital make-up of the electronic states", "method": {"name": "r²SCAN, with Löwdin's projections of the states", "program": "our DFT code", "known_error": "In our tests on 61 crystals, our DFT code and VASP agreed within 0.05 eV on a centre and 1 point on a share nine times in ten, but another choice of orbitals often changes a share by 10 to 60% of itself, and typically moves a centre by 0.1 eV, or by 0.3 for an early metal's d and 0.7 for a metal's p."}, "notes": ["Our DFT code projects the states on free atoms' orbitals, made orthogonal by Löwdin's method, and our own script averages over energy, so counts and shares are approximate.", "A shell's centre is the mean energy of the middle 80% of its filled states, over all its element's atoms, and its marks are the means around their 10% and 90% points. Its count includes its share of the bonds, so a formally empty shell has one too.", "Energies are from the valence-band top, and states are counted down to −12 eV. A shell may have gaps between its marks, so its centre is a mean and needn't be a level. Weight in a distant band can pull a mark far out, and the centre too.", "The shares of the highest filled and the lowest empty state are means over any states that are degenerate with them. Those within 0.3 eV can differ, since a flatter band nearby can outweigh that state.", "The rest of the states lies in shells that aren't named, such as most elements' outer s, or in no orbital, as between the atoms. Most metals' empty p shells aren't projected on, so their neighbours' counts and shares take in part of that weight.", "The empty d shell of Sr is projected on for the shares, and not for the counts.", "The d shell of Sr is wide enough to take in part of the neighbours' states, so its weight in the filled states can be too high.", "The remaining notes are on the crystal's structure and ground state.", "A real form can lie above another if it is made at high pressure or temperature. DFT can also misrank two forms, as r²SCAN puts rutile above anatase, and hcp Co above bcc.", "The gap in r²SCAN is typically 20 to 30% too narrow, by our tests."], "structure": {"cell": {"a": 4.107, "c": 5.698}, "sites": [["Sr", "2c", "1/3", "2/3", 0.25], ["H", "2a", 0, 0, 0], ["H", "2d", "1/3", "2/3", 0.75]], "relaxed_in": "r²SCAN", "starting_structure": "a calculated one from the Materials Project"}, "values": {"filled_shells": {"H 1s": {"electrons_per_atom": 1.6, "centre_eV": -2.66, "lower_mark_eV": -3.9, "upper_mark_eV": -1.6}}, "shares_within_0.3_eV_of_the_valence_band_top_percent": {"H 1s": 92, "Sr 4d": 6, "the rest": 1}, "shares_within_0.3_eV_of_the_conduction_band_bottom_percent": {"Sr 4d": 82, "H 1s": 2, "the rest": 16}, "shares_of_the_highest_filled_state_percent": {"H 1s": 98, "Sr 4d": 1, "the rest": 1}, "shares_of_the_lowest_empty_state_percent": {"Sr 4d": 83, "the rest": 17}}, "ground_state": {"method": "r²SCAN", "program": "our DFT code", "energy_above_hull_meV_per_atom": 45, "magnetic_order": "none"}, "notes_on_the_results": {"notes": ["The remaining notes are on the crystal's structure and ground state.", "The crystal lies 45 meV per atom above another structure of this formula, a measured one (COD 4030810) in space group Pnma."]}, "run_times": {"this_property": ["Our DFT code, r²SCAN single point with density of states, 2 runs (6 atoms, 245 k-points, 2,560-point k-mesh for the density of states): 7 to 8 s each on 4 vCPUs (AMD EPYC).", "Of these, the runs added for the analysis of the shells (methods run: r²SCAN) used 32 vCPU-seconds.", "Of these, the runs added for the analysis of the band edges (methods run: r²SCAN) used 28 vCPU-seconds.", "A calculation may also rest on runs that weren't added for it."]}}